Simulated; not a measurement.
{"formula": "YScRh2", "space_group": "P4/mmm", "property": "orbital make-up of the electronic states", "method": {"name": "r²SCAN, with Löwdin's projections of the states", "program": "our DFT code", "known_error": "In our tests on 61 crystals, our DFT code and VASP agreed within 0.05 eV on a centre and 1 point on a share nine times in ten, but another choice of orbitals often changes a share by 10 to 60% of itself, and typically moves a centre by 0.1 eV, or by 0.3 for an early metal's d and 0.7 for a metal's p."}, "notes": ["Our DFT code projects the states on free atoms' orbitals, made orthogonal by Löwdin's method, and our own script averages over energy, so counts and shares are approximate.", "A shell's centre is the mean energy of the middle 80% of its filled states, over all its element's atoms, and its marks are the means around their 10% and 90% points. Its count includes its share of the bonds, so a formally empty shell has one too.", "Energies are from the Fermi level, and states are counted down to −12 eV, or −17 for Y 4d and Sc 3d. A shell may have gaps between its marks, so its centre is a mean and needn't be a level. Weight in a distant band can pull a mark far out, and the centre too.", "Densities of states are of both spins, and are converged to about 5%, except beside narrow peaks and in dips. Those at the Fermi level are averaged over about 0.1 eV, so beside a steep edge they take in its tail.", "The rest of the states lies in shells that aren't named, such as most elements' outer s, or in no orbital, as between the atoms. Most metals' empty p shells aren't projected on, so their neighbours' counts and shares take in part of that weight.", "The d shells of Y and Sc are wide enough to take in part of the neighbours' states, so their weight in the filled states and at the Fermi level can be too high."], "structure": {"cell": {"a": 3.295, "c": 6.708}, "sites": [["Y", "1a", 0, 0, 0], ["Sc", "1b", 0, 0, 0.5], ["Rh", "2h", 0.5, 0.5, 0.2689]], "relaxed_in": "r²SCAN", "starting_structure": "a calculated one from the Alexandria database"}, "values": {"filled_shells": {"Y 4d": {"electrons_per_atom": 2.1, "centre_eV": -2.64, "lower_mark_eV": -4.1, "upper_mark_eV": -0.7}, "Sc 3d": {"electrons_per_atom": 1.7, "centre_eV": -2.63, "lower_mark_eV": -4.0, "upper_mark_eV": -0.8}, "Rh 4d": {"electrons_per_atom": 8.4, "centre_eV": -2.69, "lower_mark_eV": -3.8, "upper_mark_eV": -1.6}}, "states_at_the_fermi_level_per_eV_per_atom": 0.34, "mean_states_per_eV_per_atom_in_ranges_from_the_fermi_level": {"−1.5 to 0 eV": 0.43, "−0.3 to 0 eV": 0.3, "0 to 0.3 eV": 0.45, "0 to 1.5 eV": 0.74}, "shares_at_the_fermi_level_percent": {"Rh 4d": 45, "Y 4d": 20, "Sc 3d": 16, "the rest": 20}, "states_at_the_fermi_level_per_eV_per_atom_of_its_element": {"Y 4d": 0.27, "Sc 3d": 0.21, "Rh 4d": 0.3}}, "ground_state": {"method": "r²SCAN", "program": "our DFT code", "energy_above_hull_meV_per_atom": 27, "magnetic_order": "none"}, "notes_on_the_results": {"notes": ["Within 1.5 eV of the Fermi level the density of states, per eV and atom and averaged over about 0.1 eV, is highest (1.08) at the upper end of that range. Within 1.5 eV of the Fermi level it is lowest (0.28) at −0.05 eV."]}, "run_times": {"this_property": ["Our DFT code, r²SCAN single point with density of states (4 atoms, 726 k-points, 4,000-point k-mesh for the density of states): 20 s on 4 vCPUs (AMD EPYC)."]}}